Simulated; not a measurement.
{"formula": "YNiF6", "space_group": "P-1", "property": "electric field gradients and quadrupole couplings", "method": {"name": "r²SCAN+U (U = 2.4 eV on Ni)", "program": "our DFT code", "known_error": "In our tests on 74 crystals, none a known magnet or with a U, 83 quadrupole couplings lay typically 10% from the measured ones, but small ones can be far off, and in four salts with nearly degenerate d orbitals Fe's Mössbauer splittings were mostly 1.6 to 3 times too large."}, "notes": ["The gradients are for atoms at rest. Vzz is the tensor's principal value of largest size. A coupling is the size of eQVzz/h, for the isotope's tabulated quadrupole moment Q (Stone, IAEA, INDC(NDS)-0833, 2021). A site's number counts its element's sites in the structure's order.", "The gradient at Ni is less sure than the known error says. In our repeats of gradients over 0.3 × 10²¹ V/m² that passed our other checks, our DFT code's and VASP's sizes differed by over a quarter at 17 of 48 sites of Ni and 12 of 44 of Ir, against 4% of all others.", "The gradients are those of the magnetic state, whose order, uneven filling of the orbitals or slight distortion can give a site a gradient or an asymmetry that the structure's symmetry forbids. Where it makes a site's atoms differ, the largest is given. An NQR line leaves out the hyperfine field of that order, which would split it.", "The remaining notes are on the crystal's structure and ground state.", "In our tests on five chlorides and bromides, the gap in r²SCAN with a U was up to 1.5 eV too narrow. We have tested no fluoride, whose gap may be several eV too narrow.", "r²SCAN+U can choose the wrong magnetic order, or give one to a crystal that really has none.", "With a U, an order of the d orbitals can distort a crystal far more than it really does."], "caution": "The crystal's structure or ground state is in some doubt; see the notes after the results.", "values": {"sites": {"Y": {"Vzz_1e21_V_per_m2": 6.75, "asymmetry": 0.55}, "Ni": {"Vzz_1e21_V_per_m2": 16.0, "asymmetry": 0.33, "Vzz_axis": "towards a neighbouring F", "isotope": "61Ni", "quadrupole_coupling_size_MHz": 62.7, "highest_NQR_line_MHz": 31.9}, "F1": {"Vzz_1e21_V_per_m2": 10.4, "asymmetry": 0.1}, "F2": {"Vzz_1e21_V_per_m2": 17.8, "asymmetry": 0.13}, "F3": {"Vzz_1e21_V_per_m2": 12.1, "asymmetry": 0.16}}}, "structure": {"cell": {"a": 5.025, "b": 5.156, "c": 5.437, "alpha": 64.11, "beta": 65.35, "gamma": 62.34}, "sites": [["Y", "1a", 0, 0, 0], ["Ni", "1h", 0.5, 0.5, 0.5], ["F", "2i", 0.1335, 0.7272, 0.7323], ["F", "2i", 0.2779, 0.58, 0.2751], ["F", "2i", 0.4046, 0.1395, 0.7367]], "relaxed_in": "r²SCAN+U (U = 2.4 eV on Ni)", "starting_structure": "a calculated one from the Alexandria database"}, "ground_state": {"method": "r²SCAN+U", "program": "our DFT code", "energy_above_hull_meV_per_atom": 74, "magnetic_order": "ferromagnetic", "kind_of_order_is_decided_in_this_method": false}, "notes_on_the_results": {"notes": ["By Löwdin's projections, Ni's d orbitals hold 7.92 electrons, and dxy + dx²−y² − (dxz + dyz)/2 − dz² is +0.45, with z along the axis of Vzz. These counts move charge from anions to cations, so they compare only between sites with like neighbours, and to about 0.03 electron. A positive imbalance makes Vzz more positive, but uneven p orbitals, which aren't counted, often outweigh it.", "The remaining notes are on the crystal's structure and ground state.", "The crystal's relaxation began in space group Fm-3m with 8 atoms in the primitive cell, and didn't keep that symmetry.", "The magnetic order is undecided, since the lowest states are too close to rank with confidence.", "The gap depends on the order: in r²SCAN+U and on the same k-points, another state, with opposed spins and no net moment, has a gap that is 0.24 eV wider.", "The electrons with a U may settle in several states, and this is the lowest that a search found in this cell."]}, "run_times": {"this_property": ["Our DFT code, r²SCAN+U single point with electric field gradients (16 atoms, 210 k-points, spin-polarised): 62 s on 16 vCPUs (AMD EPYC).", "Our DFT code, r²SCAN+U single point (16 atoms, 210 k-points, spin-polarised): 70 s on 16 vCPUs (AMD EPYC).", "Together these used 35 vCPU-minutes."]}}